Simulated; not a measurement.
{"formula": "Rb2MnGeBr6", "space_group": "Fm-3m", "property": "electric field gradients and quadrupole couplings", "method": {"name": "r²SCAN+U+rVV10 (U = 1.7 eV on Mn)", "program": "dft", "known_error": "In our tests on 74 crystals, none a known magnet or with a U, 83 quadrupole couplings lay typically 10% from the measured ones, but small ones can be far off, and in four salts with nearly degenerate d orbitals Fe's Mössbauer splittings were mostly 1.6 to 3 times too large."}, "notes": ["The gradients are for atoms at rest. Vzz is the tensor's principal value of largest size. A coupling is the size of eQVzz/h, for the isotope's tabulated quadrupole moment Q (Stone, IAEA, INDC(NDS)-0833, 2021).", "The gradients are those of the magnetic state, whose order, uneven filling of the orbitals or slight distortion can give a site a gradient or an asymmetry that the structure's symmetry forbids. Where it makes a site's atoms differ, the largest is given. An NQR line leaves out the hyperfine field of that order, which would split it.", "The remaining notes are on the crystal's structure and ground state.", "In our tests on five chlorides and bromides, the gap in r²SCAN with a U was up to 1.5 eV too narrow.", "r²SCAN+U+rVV10 can choose the wrong magnetic order, or give one to a crystal that really has none."], "values": {"sites": {"Rb": {"Vzz_1e21_V_per_m2": 0.0}, "Mn": {"Vzz_1e21_V_per_m2": 0.0}, "Ge": {"Vzz_1e21_V_per_m2": -0.162, "asymmetry": 0.0, "isotope": "73Ge", "quadrupole_coupling_size_MHz": 0.768, "highest_NQR_line_MHz": 0.128}, "Br": {"Vzz_1e21_V_per_m2": 24.8, "asymmetry": 0.0, "Vzz_axis": "along ⟨100⟩ (along its bonds to Ge and Mn)", "isotope": "79Br", "quadrupole_coupling_size_MHz": 185, "highest_NQR_line_MHz": 92.7}}}, "structure": {"cell": {"a": 10.8}, "sites": [["Rb", "8c", 0.25, 0.25, 0.25], ["Mn", "4a", 0, 0, 0], ["Ge", "4b", 0.5, 0.5, 0.5], ["Br", "24e", 0.2459, 0, 0]], "relaxed_in": "r²SCAN+U+rVV10 (U = 1.7 eV on Mn)", "starting_structure": "a calculated one from the Alexandria database"}, "ground_state": {"method": "r²SCAN+U+rVV10", "program": "dft", "energy_above_hull_meV_per_atom": 36, "magnetic_order": "antiferromagnetic"}, "notes_on_the_results": {"notes": ["Among the atoms of Br, Vzz lies along 3 different directions.", "By Löwdin's projections, Br's p orbital along the axis of Vzz holds 1.69 electrons, and the two across it 1.94 each on average. These counts move charge from anions to cations, so they compare only between sites with like neighbours, and to about 0.03 electron. In our tests such counts followed large changes of a gradient, but not always those of about 10%."]}, "run_times": {"this_property": ["r²SCAN+U+rVV10 single point with electric field gradients (20 atoms, 64 k-points, spin-polarised): 34 s on 16 vCPUs (Intel Xeon).", "r²SCAN+U+rVV10 single point (20 atoms, 64 k-points, spin-polarised): 39 s on 16 vCPUs (Intel Xeon).", "Together these used 19 vCPU-minutes."]}}